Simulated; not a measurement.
{"formula": "C2H8Cl2N4O2Zn", "space_group": "P-1", "property": "effective masses", "method": {"name": "r²SCAN+rVV10 without spin–orbit coupling or phonons, as the bare bands' conductivity masses, averaged over each edge's carriers at 300 K", "program": "The DFT code and BoltzTraP2 26.3.1"}, "notes": ["A carrier's mass is the harmonic mean over directions.", "The distance to the next band is the least at one k-point, among the states within 0.1 eV of the edge.", "Coordinates of k are in the reciprocal axes of the conventional cell.", "The remaining notes are on the crystal's structure and ground state.", "In a crystal of molecules, the gap in r²SCAN+rVV10 was typically 35 to 45% narrower than by G₀W₀ in our tests."], "caution": "Some of these results are doubtful; see the notes after them.", "structure": {"cell": {"a": 6.121, "b": 6.697, "c": 11.218, "alpha": 88.82, "beta": 77.74, "gamma": 67.78}, "sites": [["Zn", "2i", 0.0223, 0.1561, 0.257], ["C", "2i", 0.3108, 0.3045, 0.0673], ["C", "2i", 0.4351, 0.482, 0.654], ["O", "2i", 0.1009, 0.3548, 0.1369], ["O", "2i", 0.3239, 0.6802, 0.6902], ["N", "2i", 0.3248, 0.3415, 0.6676], ["N", "2i", 0.3332, 0.3765, 0.9558], ["N", "2i", 0.3301, 0.5885, 0.3992], ["N", "2i", 0.4903, 0.8225, 0.8957], ["H", "2i", 0.1559, 0.3841, 0.7198], ["H", "2i", 0.1823, 0.4572, 0.9237], ["H", "2i", 0.2315, 0.7451, 0.4277], ["H", "2i", 0.2542, 0.4775, 0.4156], ["H", "2i", 0.3251, 0.8539, 0.9505], ["H", "2i", 0.4207, 0.1834, 0.6409], ["H", "2i", 0.5016, 0.1678, 0.1951], ["H", "2i", 0.4992, 0.3317, 0.8996], ["Cl", "2i", 0.0686, 0.8564, 0.1561], ["Cl", "2i", 0.2078, 0.133, 0.4114]], "relaxed_in": "r²SCAN+rVV10", "starting_structure": "a calculated one from the Materials Project"}, "values": {"electron_mass_mₑ": 0.68, "electron_masses_by_direction_mₑ": {"at 15° from [1−1−1]": 0.6, "at 24° from a": 0.66, "at 26° from b": 0.8}, "electron_density_of_states_mass_mₑ": 0.66, "effective_density_of_conduction_states_at_300_K_per_cm3": 1.4e+19, "conduction_bottom_at": "Γ", "distance_to_the_next_conduction_band_eV": 0.76, "hole_mass_mₑ": 7.5, "hole_masses_by_direction_mₑ": {"at 16° from c": 3.8, "at 20° from [110]": 11, "at 25° from the normal to the ac plane": 24}, "hole_density_of_states_mass_mₑ": 7.1, "effective_density_of_valence_states_at_300_K_per_cm3": 4.7e+20, "valence_top_at": "zone-boundary point k = (0.5, 0, 0)", "distance_to_the_next_valence_band_eV": 0.0}, "ground_state": {"method": "r²SCAN+rVV10", "program": "dft", "energy_above_hull_meV_per_atom": 25, "magnetic_order": "none"}, "notes_on_the_results": {"on_the_method": {"known_error": "We have no test on crystals of molecules or on bands as narrow as its holes', whose masses depend strongly on the functional, and whose real carriers often hop as small polarons."}}, "run_times": {"this_property": ["r²SCAN+rVV10 single point with band energies, 5 runs (38 atoms, 24 k-points): from 16 s (bands at 71 k-points) to 33 s (bands at 320 k-points) on 16 vCPUs (AMD EPYC), summing to 1.9 min.", "BoltzTraP2, band interpolation and Boltzmann transport (38 atoms, 8 bands, 589 irreducible k-points): 6 s on 4 vCPUs (AMD EPYC).", "Together these used 32 vCPU-minutes."]}}